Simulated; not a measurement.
{"formula": "PbRe2O8", "space_group": "P31m", "property": "phonon spectrum", "method": {"name": "harmonic phonons by finite displacements in r²SCAN", "program": "The DFT code for the forces and phonopy 4.13 for the interpolation, with our own scripts for the force constants and sums", "known_error": "In our tests of r²SCAN on insulators without moments, the highest optical frequency at Γ, without any longitudinal shift, was typically 1.3% from the measured one (91 crystals) and the entropy at 298 K 1.2% (62), with nine in ten within about 6 and 4%, but one soft polar mode was 30% too low."}, "notes": ["The force constants are from frozen waves at 4 distinct wavevectors, on a superlattice that is at least 9 Å across.", "The LO–TO splitting is from Born charges and ε∞ found by perturbation theory with r²SCAN.", "The optical frequencies at Γ are without the shift of the longitudinal modes.", "The sums over the modes are given whether or not the crystal survives to each temperature, and leave out anharmonicity and thermal expansion.", "On a superlattice under 10 Å across the displacements at 0 K may be off by 5% or more.", "An instability between the calculated wavevectors could be missed, as could a weak one to a uniform strain.", "The Debye temperature is that of a Debye spectrum with the same mean frequency, and can lie far from the usual one, which rests on the sound waves.", "The vibrations are calculated without spin–orbit coupling, which can shift them with such heavy atoms.", "The remaining notes are on the crystal's structure and ground state.", "The gap in r²SCAN is typically 20 to 30% too narrow, by our tests.", "With spin–orbit coupling a gap in r²SCAN is usually too narrow, so it needn't be nearer the real one than the gap without."], "caution": "Some of these results are doubtful; see the notes after them.", "values": {"has_imaginary_modes": false, "highest_frequency_cm-1": 1022, "optical_frequencies_at_gamma_cm-1": [21, 35, 35, 38, 41, 41, 48, 52, 56, 56, 60, 60, 61, 69, 69, 69, 74, 75, 75, 78, 78, 85, 85, 90, 106, 109, 109, 124, 124, 124, 142, 152, 153, 153, 164, 164, 169, 169, 184, 184, 189, 198, 299, 301, 305, 305, 317, 317, 325, 325, 325, 330, 330, 330, 332, 334, 334, 340, 340, 342, 345, 345, 346, 347, 347, 348, 349, 349, 354, 354, 355, 355, 866, 866, 868, 883, 883, 885, 885, 885, 903, 903, 931, 934, 934, 943, 943, 946, 979, 987, 1003, 1003, 1004, 1010, 1010, 1012], "highest_longitudinal_frequency_at_gamma_cm-1": 1015, "frequencies_at_zone_boundary_cm-1": {"M": [15, 17, 25, 27, 33, 33, 35, 42, 43, 47, 52, 53, 55, 57, 58, 63, 63, 67, 68, 74, 77, 79, 82, 82, 89, 97, 100, 105, 106, 116, 121, 127, 128, 148, 148, 153, 159, 160, 169, 173, 178, 183, 183, 186, 190, 299, 302, 303, 310, 320, 320, 321, 322, 326, 330, 330, 332, 333, 334, 335, 339, 340, 341, 343, 344, 345, 346, 348, 348, 350, 350, 351, 352, 356, 357, 866, 869, 869, 883, 885, 891, 894, 896, 901, 930, 931, 932, 941, 942, 946, 979, 980, 985, 1003, 1003, 1004, 1010, 1010, 1012], "A": [22, 33, 34, 34, 40, 40, 42, 45, 45, 46, 52, 52, 52, 55, 55, 58, 58, 62, 67, 67, 72, 72, 77, 80, 80, 80, 84, 87, 87, 100, 100, 102, 106, 106, 109, 110, 110, 113, 131, 132, 132, 142, 147, 147, 147, 295, 295, 302, 305, 305, 309, 310, 310, 315, 315, 316, 323, 323, 323, 324, 328, 328, 334, 358, 358, 363, 364, 364, 367, 367, 367, 370, 370, 370, 371, 866, 866, 880, 884, 884, 893, 893, 902, 902, 902, 913, 939, 939, 939, 948, 948, 963, 971, 1015, 1015, 1016, 1021, 1021, 1022], "L": [27, 29, 29, 32, 35, 36, 38, 42, 46, 46, 49, 52, 54, 55, 57, 57, 59, 62, 65, 68, 71, 73, 76, 79, 80, 81, 84, 88, 92, 95, 99, 100, 104, 109, 112, 118, 119, 121, 124, 127, 132, 140, 142, 149, 151, 296, 297, 300, 303, 307, 310, 310, 313, 314, 314, 318, 319, 319, 323, 324, 326, 327, 328, 359, 361, 362, 362, 364, 366, 367, 368, 369, 372, 373, 375, 866, 872, 878, 885, 888, 890, 892, 897, 903, 914, 915, 920, 939, 944, 946, 956, 962, 969, 1015, 1015, 1015, 1021, 1021, 1022]}, "dispersion_cm-1": {"(ζ, 0, 0)": {"ζ = 0": [0, 0, 0, 21, 35, 35, 38, 41, 41, 48, 52, 56, 56, 60, 61, 66, 69, "…", 1003, 1003, 1004, 1010, 1010, 1012], "ζ = 1/4*": [10, 14, 19, 25, 31, 35, 36, 40, 42, 49, 52, 54, 56, 59, 60, "…", 1003, 1004, 1010, 1010, 1012], "ζ = 1/2": [15, 17, 25, 27, 33, 33, 35, 42, 43, 47, 51, 53, 55, 57, 58, "…", 1003, 1004, 1010, 1011, 1012]}, "(ζ, ζ, 0)": {"ζ = 0": [0, 0, 0, 21, 35, 35, 38, 41, 41, 48, 52, 56, 56, 60, 61, 66, 69, "…", 1003, 1003, 1004, 1010, 1010, 1012], "ζ = 1/3*": [19, 19, 28, 29, 30, 30, 36, 36, 40, 52, 52, 55, 57, 57, 58, 63, 63, 63, 66, 75, 75, 81, "…", 984, 1003, 1003, 1004, 1010, 1010, 1012], "ζ = 1/2": [15, 17, 25, 27, 33, 33, 35, 42, 43, 47, 51, 53, 55, 57, 58, "…", 1003, 1004, 1010, 1011, 1012]}, "(0, 0, ζ)": {"ζ = 0": [0, 0, 0, 21, 35, 35, 38, 41, 41, 48, 52, 56, 56, 60, 60, 63, 69, 69, 69, 75, 75, 78, 78, 85, 85, "…", 992, 1003, 1003, 1006, 1010, 1010, 1015], "ζ = 1/4*": [24, 24, 32, 35, 39, 39, 39, 45, 45, 50, 51, 53, 53, 59, 62, 62, 65, 65, 67, 67, 69, 73, 73, "…", 980, 1010, 1010, 1011, 1016, 1016, 1020], "ζ = 1/2": [22, 33, 34, 34, 40, 40, 42, 45, 45, 46, 52, 52, 52, 55, 55, 58, 58, 62, 67, 67, 72, 72, 77, "…", 971, 1015, 1015, 1016, 1021, 1021, 1022]}}, "density_of_states": {"bin_width_cm-1": 100, "percent_of_modes": [29, 17, 1, 29, 0, 0, 0, 0, 8, 10, 6]}, "mean_frequency_cm-1": 369, "mean_frequency_by_element_cm-1": {"Pb": 65, "Re": 192, "O": 451}, "debye_temperature_of_the_mean_frequency_K": 708, "widest_gap_cm-1": 491, "branch_groups": [{"branches": 45, "range_cm-1": [0, 198], "kinetic_energy_percent": {"O": 49, "Re": 31, "Pb": 20}}, {"branches": 30, "range_cm-1": [295, 375], "kinetic_energy_percent": {"O": 93}}, {"branches": 18, "range_cm-1": [866, 992], "kinetic_energy_percent": {"O": 89, "Re": 11}}, {"branches": 6, "range_cm-1": [1003, 1022], "kinetic_energy_percent": {"O": 98}}], "zero_point_energy_meV_per_atom": 68.6, "vibrational_free_energy_meV_per_atom": {"50 K": 68, "100 K": 63, "200 K": 46, "298 K": 21, "600 K": -92, "1000 K": -294}, "vibrational_entropy_J_per_K_mol_atoms": {"50 K": 5.4, "100 K": 11.7, "200 K": 21.1, "298 K": 28.0, "600 K": 42.5, "1000 K": 54.4}, "isochoric_heat_capacity_J_per_K_mol_atoms": {"50 K": 7.0, "100 K": 11.2, "200 K": 16.0, "298 K": 18.6, "600 K": 22.5, "1000 K": 23.9}, "isochoric_specific_heat_at_298_K_J_per_g_K": 0.289, "mean_on_site_force_constant_N_per_m": {"Pb": 70, "Re": 1252, "O": 300}, "rms_displacement_along_one_axis_at_298_K_Å": null, "rms_displacement_along_one_axis_at_0_K_Å": null, "rms_displacement_by_axis_at_298_K_Å": null}, "structure": {"cell": {"a": 11.362, "c": 4.65}, "sites": [["Pb", "1a", 0, 0, 0], ["Pb", "2b", "1/3", "2/3", 0.4539], ["Re", "3c", 0.2882, 0, 0.4886], ["Re", "3c", 0.6206, 0, 0.9864], ["O", "3c", 0.1426, 0, 0.6037], ["O", "3c", 0.2864, 0, 0.1209], ["O", "3c", 0.6154, 0, 0.6188], ["O", "3c", 0.7669, 0, 0.0894], ["O", "6d", 0.1446, 0.4335, 0.6031], ["O", "6d", 0.1473, 0.6235, 0.1018]], "relaxed_in": "r²SCAN", "starting_structure": "a calculated one from the Materials Project"}, "ground_state": {"method": "r²SCAN", "program": "dft", "energy_above_hull_meV_per_atom": 0, "magnetic_order": "none"}, "notes_on_the_results": {"notes": ["The zone's boundary is listed only where a wave doubles the cell. The softest mode there has 55% of its kinetic energy on Re, 26% on Pb and 19% on O.", "In the interpolation, a few waves near zero frequency give 26% of the atoms' mass-weighted mean square displacement when warm.", "Every element moves unusually far, at least in one direction, so the interpolation may have made a sound branch too soft. So the displacements are unsettled and may be far off, and the sums at 50 to 200 K are less sure than the rest.", "The dispersion's lines are in the reciprocal axes of the conventional cell, and run from Γ up to the wave that doubles the primitive cell. A point with * is interpolated, which is least sure for the lowest branches, and can make a real mode imaginary. At ζ = 0 the longitudinal modes have their shift for that direction. On a superlattice under 10 Å across, a low mode with * can be off by half or more, as one was in our test of HfVGe. Here the interpolation may well make the lowest modes too soft. Only the lowest and the highest modes are listed, and … stands for the rest.", "The remaining notes are on the crystal's structure and ground state.", "The ground state's band edges weren't searched for again with spin–orbit coupling, so its gap with that may be too wide."]}, "run_times": {"this_property": ["r²SCAN single point (33 atoms, 24 k-points): 36 s on 4 vCPUs (AMD EPYC).", "r²SCAN single point, 166 runs: from 9 s (33 atoms, 24 k-points) to 37 s (66 atoms, 12 k-points) on 16 vCPUs (AMD EPYC), summing to 64 min.", "r²SCAN DFPT permittivity and Born charges with their ground state (33 atoms, 20 k-points, further k-points of its own for the field's response): 22 s on 16 vCPUs (AMD EPYC).", "phonopy, phonon spectrum and thermal properties from given force constants (33 atoms): 8 s on 4 vCPUs (AMD EPYC).", "phonopy, phonon density of states from given force constants (33 atoms): 4 s on 4 vCPUs (AMD EPYC).", "phonopy, phonon dispersion from given force constants (33 atoms): 2 s on 4 vCPUs (AMD EPYC).", "Together these used 17 vCPU-hours."]}}